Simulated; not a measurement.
{"formula": "Nb3Sn", "space_group": "Pm-3n", "property": "sound speeds, the Debye temperature, and rough estimates of the thermal conductivity", "method": {"name": "Christoffel's equation for sound, starting from the crystal as relaxed in LAK", "program": "VASP 6.6.1", "in_general": "The elastic constants, from strained cells in the ground state's own method, give the speeds and the Debye temperature. Cahill's model gives the conductivity of a glass, and Slack's formula a rough one for the crystal, with no scattering calculated and the anharmonicity guessed from Poisson's ratio. In our test on 51 measured crystals, with r²SCAN's elastic constants, Slack's was typically off by a factor of 2.6, either way. The ground state's own program gives the stresses. Our own scripts fit the elastic constants to them, and apply the published formulas."}, "caution": "Some of these results are doubtful; see the notes after them.", "structure": {"cell": {"a": 5.384}, "sites": [["Nb", "6c", 0.25, 0, 0.5], ["Sn", "2a", 0, 0, 0]], "relaxed_in": "LAK", "starting_structure": "a measured one from the Crystallography Open Database"}, "values": {"longitudinal_sound_speed_of_a_polycrystal_in_km/s": null, "shear_sound_speed_of_a_polycrystal_in_km/s": null, "Debye_mean_of_the_sound_speeds_in_km/s": null, "highest_sound_speed_in_any_direction_in_km/s": null, "lowest_sound_speed_in_any_direction_in_km/s": null, "acoustic_impedance_of_a_polycrystal_in_MRayl": null, "Debye_temperature_from_the_elastic_constants_in_K": null, "least_lattice_thermal_conductivity_at_300_K_by_Cahill's_model_in_W/(m_K)": null, "lattice_thermal_conductivity_at_300_K_by_Slack's_formula_in_W/(m_K)": null}, "notes_on_the_results": {"notes": ["Sound, from the elastic constants by VASP's LAK: not settled. A strained cell lies 2.9 meV per atom lower than it would if its stress were linear in the strain, so the stresses give no reliable elastic constants. That can happen where a strain lets an open shell's orbitals or spins settle into another state, or where the crystal is near an instability."]}, "run_times": {"this_calculation": ["The learned potential PET-OMat, finite-difference Hessian to precondition DFT's relaxation, 3 runs (8 atoms): 1 to 10 s each on 4 vCPUs (AMD EPYC), summing to 21 s.", "VASP, LAK relaxation in a fixed cell for the elastic constants, 2 runs (8 atoms, 13×13×13 k-mesh, spin-polarised): 87 min (5 steps) and 5.1 h (6 steps) on 32 vCPUs.", "VASP, LAK relaxation in a fixed cell for the elastic constants (8 atoms, 13×13×13 k-mesh, spin-polarised, 1 step): 8.1 min on 16 vCPUs (AMD EPYC).", "Together these used 213 vCPU-hours."]}}